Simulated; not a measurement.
{"material": "amorphous SiO₂/largely crystalline HfO₂ with an oxide layer of 75% Lu and 25% Ga", "family": "dipole layers between amorphous silica and largely crystalline hafnia", "design": {"dopant": "Ga", "codopant": "Lu", "share": 75}, "added_cations_1e14_per_cm2": {"Ga": 1.81, "Lu": 5.44}, "method": "Learned potentials made this structure. NEP89 quenched the two films, and PET-MAD relaxed them, and then, with every mass set to 25 u, melted the middle of the stack at 5000 K, held it at 3200 K for 4.5 ps, cooled it to 1400 K in 9 ps and then to 100 K, and relaxed it. r²SCAN at 500 eV (PAW, Γ point, dipole correction) then relaxed it for up to 12 steps, towards 0.12 eV/Å. Atoms tagged 0 stayed where the potentials put them, and those tagged 2 moved as one body. The undoped stacks' and crystalline oxides' values were calculated beforehand in the DFT code, with the same PAW files. A threshold shift is the vacuum step of a blank, which is the same stack with a layer of HfO₂, less this stack's.", "check_against_measurements": "This method missed its check: for six elements, differences between mean shifts were 0.32 V off, where 0.25 was allowed and predicting no change gives 0.44. That supports a large change's direction, and not its size. The other quantities are unchecked. No measured shift was compared for Ga. No measured shift was compared for Lu.", "limits": "There is no silicon channel, gate metal or fixed charge, and the layer was put at the interface by hand. The potentials have no explicit long-range electrostatics. PET-MAD's energies favour large dipoles more than r²SCAN's do, so it probably exaggerates differences between layers. The slab's free faces can set its gap. The melt's height is fixed by an assumed volume for each oxide, which the added thickness mostly repeats.", "note": "This is one small glass. Its step scatters from glass to glass by 0.6 to 1.2 V, depending on the layer, so only the mean of many is a prediction. A state's shares are as the DFT code divides it among the atoms, and another division would give other shares.", "zero_of_the_shifts": "The blank only adds HfO₂ to HfO₂, which should shift nothing, yet its vacuum step lies 0.26 ± 0.05 V from that of the stack with no layer, for an unknown cause. So the zero of these shifts is unsure by about that much, and those from the blank were mostly more negative than the measured ones. This layer's mean shift is negative from the blank and positive from the stack with no layer, so the calculation doesn't show which way it moves a threshold.", "threshold_shift_of_all_cells_V": {"mean": -0.138, "standard_error": 0.07, "cells": 128, "mean_from_the_stack_with_no_layer": 0.127}, "r2SCAN": {"vacuum_step_hafnia_less_silica_eV": -1.496, "slab_gap_eV": 3.653, "highest_filled_state_shares": {"O": 0.94, "Si": 0.04, "Hf": 0.0, "Lu": 0.02, "Ga": 0.0}, "lowest_empty_state_shares": {"O": 0.39, "Si": 0.0, "Hf": 0.59, "Lu": 0.0, "Ga": 0.02}, "threshold_shift_V": 0.2, "largest_force_left_eV_per_angstrom": 0.094, "dopants": {"Ga": {"effective_coordination_number": 4.04, "oxygen_bond_angstrom": 1.876, "share_of_its_oxygens_on_Si": 0.12, "share_of_its_oxygens_on_Hf": 1.0}, "Lu": {"effective_coordination_number": 5.14, "oxygen_bond_angstrom": 2.221, "share_of_its_oxygens_on_Si": 0.6, "share_of_its_oxygens_on_Hf": 0.56}}, "Si_O_Si_bridges": 39, "oxygens_on_one_Si": 18, "O_O_bonds": 0}, "structure_from_the_learned_potentials": {"cell_angstrom": [10.5, 10.5, 29.0], "elements": "O O Si O O O O Si O O O Si O O O Si O Si Si O O O O O O O Si O Si Si O O O Si O O Si O Si O Si O O O O Si O O Si O Si O O O O Si O O Si O O Si Si O O Si Si O Si Si O O O O Hf O O O O O O O O O Hf Hf O Hf Hf O O Hf O Hf O O O Hf O Hf Hf O O O O O O Hf Hf O O O Hf Hf O O Hf O Hf O O Hf O O O Hf O O O O Hf Hf O Hf O O O Hf O O O O Hf Hf Lu O O O Lu O O Lu O O O Lu Lu Ga O O Ga Lu O O", "tags": "10001001100001100100101100100110101011111001100111110011100001001111001122121112221222121112211211212121222122111212121122221221111222112111212111111111111111111111", "positions_angstrom": [[6.67, 8.785, 10.425], [10.329, 9.98, 5.527], [3.38, 1.358, 6.23], [6.757, 5.049, 8.424], [0.788, 9.426, 10.025], [6.169, 8.656, 5.726], [4.841, 9.188, 7.909], [0.923, 3.53, 14.748], [5.028, 2.369, 11.588], [3.032, 5.545, 5.301], [8.821, 7.913, 5.602], [7.364, 7.682, 6.27], [7.902, 3.769, 6.454], [8.312, 6.927, 10.233], [5.587, 0.694, 9.398], [0.332, 0.782, 6.345], [10.494, 8.426, 7.635], [6.085, 1.568, 10.649], [10.331, 9.633, 8.724], [9.469, 2.91, 8.451], [8.98, 4.528, 10.503], [4.723, 3.605, 9.051], [6.363, 5.029, 10.88], [6.627, 0.496, 11.795], [10.488, 4.592, 6.746], [1.016, 7.548, 5.336], [10.08, 3.651, 9.761], [3.54, 8.05, 5.964], [9.413, 3.357, 6.89], [7.951, 5.603, 11.108], [3.463, 6.642, 12.666], [0.295, 0.471, 7.948], [0.047, 2.559, 10.875], [10.304, 8.426, 6.005], [9.803, 10.466, 15.057], [1.853, 0.997, 5.909], [2.058, 10.009, 10.801], [10.377, 1.574, 17.208], [6.731, 9.345, 11.959], [6.291, 4.959, 15.492], [1.243, 2.349, 11.942], [9.912, 2.078, 6.023], [6.963, 6.157, 5.966], [7.056, 2.689, 9.992], [0.817, 4.597, 9.228], [3.625, 4.202, 6.068], [1.872, 6.428, 7.467], [5.298, 8.764, 12.537], [7.803, 8.226, 9.409], [3.181, 10.343, 9.738], [6.163, 4.014, 9.5], [1.585, 0.721, 11.816], [3.558, 1.579, 7.837], [3.666, 2.724, 5.378], [8.168, 5.685, 12.688], [4.285, 0.212, 8.625], [1.116, 4.941, 13.979], [4.324, 0.111, 5.763], [2.386, 6.914, 5.983], [5.187, 4.408, 6.435], [7.48, 7.823, 7.869], [10.078, 7.086, 17.849], [4.714, 9.126, 6.307], [2.556, 3.998, 7.291], [2.656, 8.987, 11.905], [3.822, 8.249, 12.785], [7.113, 6.025, 16.435], [2.365, 3.405, 11.664], [6.7, 4.818, 6.812], [1.29, 4.928, 7.703], [4.437, 3.887, 13.792], [8.842, 9.489, 9.316], [6.373, 5.698, 23.634], [1.123, 8.452, 21.874], [9.637, 3.438, 17.709], [1.114, 5.724, 21.682], [8.557, 7.282, 18.417], [7.516, 2.428, 13.907], [5.055, 2.538, 16.374], [4.627, 8.453, 21.862], [4.625, 0.478, 21.677], [6.373, 0.447, 23.63], [4.832, 4.683, 17.813], [2.87, 5.699, 23.628], [9.875, 9.571, 22.171], [8.121, 1.734, 23.267], [3.082, 5.966, 15.745], [8.122, 6.983, 23.264], [9.914, 10.123, 17.313], [1.065, 3.445, 18.426], [2.305, 0.25, 16.081], [4.623, 1.736, 23.26], [4.621, 3.202, 21.871], [1.944, 1.71, 17.43], [2.974, 4.533, 20.08], [9.872, 8.136, 23.699], [6.245, 7.032, 19.507], [6.911, 8.763, 18.242], [6.37, 8.139, 23.686], [4.545, 5.783, 19.487], [4.622, 6.988, 23.255], [3.62, 0.626, 13.924], [6.37, 2.888, 23.695], [6.154, 1.667, 19.247], [1.118, 3.199, 21.871], [9.87, 5.694, 23.634], [8.129, 8.448, 21.874], [4.224, 4.311, 15.738], [9.868, 4.318, 22.164], [9.869, 2.886, 23.692], [6.33, 4.442, 19.972], [9.77, 4.854, 19.964], [7.844, 5.74, 19.646], [2.869, 4.32, 22.164], [8.687, 10.11, 18.935], [2.876, 8.138, 23.685], [7.951, 1.007, 15.24], [9.876, 0.446, 23.643], [6.286, 3.13, 17.893], [3.442, 1.577, 18.634], [2.87, 2.888, 23.691], [2.876, 9.571, 22.16], [8.128, 0.472, 21.686], [4.624, 5.723, 21.678], [7.971, 9.575, 16.562], [1.121, 1.735, 23.263], [2.877, 0.447, 23.628], [0.697, 8.136, 14.081], [0.849, 2.322, 13.575], [5.129, 9.722, 17.759], [2.073, 6.66, 14.254], [6.373, 4.32, 22.165], [8.119, 3.195, 21.871], [1.12, 6.985, 23.263], [8.406, 6.375, 15.513], [8.568, 2.608, 19.143], [8.12, 5.723, 21.682], [1.231, 5.298, 19.417], [1.155, 10.003, 18.318], [3.12, 9.496, 20.076], [1.118, 0.476, 21.682], [6.179, 0.277, 14.9], [6.379, 9.571, 22.16], [4.615, 0.247, 19.489], [9.106, 8.323, 14.644], [6.281, 7.297, 16.885], [0.471, 7.391, 19.207], [7.681, 4.9, 17.657], [4.36, 10.031, 15.669], [9.951, 3.617, 15.469], [7.908, 8.976, 12.979], [4.158, 4.332, 11.671], [3.366, 8.516, 14.354], [7.813, 2.372, 16.691], [0.012, 5.559, 17.556], [8.161, 4.413, 14.315], [1.611, 10.328, 14.107], [1.973, 8.527, 19.07], [2.156, 3.165, 15.802], [2.894, 6.855, 18.954], [7.861, 1.028, 19.808], [5.277, 1.857, 13.652], [10.355, 8.163, 16.696], [6.392, 9.725, 20.049]]}, "structure_after_r2SCAN": {"cell_angstrom": [10.5, 10.5, 29.0], "elements": "O O Si O O O O Si O O O Si O O O Si O Si Si O O O O O O O Si O Si Si O O O Si O O Si O Si O Si O O O O Si O O Si O Si O O O O Si O O Si O O Si Si O O Si Si O Si Si O O O O Hf O O O O O O O O O Hf Hf O Hf Hf O O Hf O Hf O O O Hf O Hf Hf O O O O O O Hf Hf O O O Hf Hf O O Hf O Hf O O Hf O O O Hf O O O O Hf Hf O Hf O O O Hf O O O O Hf Hf Lu O O O Lu O O Lu O O O Lu Lu Ga O O Ga Lu O O", "tags": "10001001100001100100101100100110101011111001100111110011100001001111001122121112221222121112211211212121222122111212121122221221111222112111212111111111111111111111", "positions_angstrom": [[6.6, 8.761, 10.32], [10.329, 9.98, 5.527], [3.38, 1.358, 6.23], [6.757, 5.049, 8.424], [0.833, 9.318, 9.943], [6.169, 8.656, 5.726], [4.841, 9.188, 7.909], [0.808, 3.412, 14.572], [4.974, 2.333, 11.47], [3.032, 5.545, 5.301], [8.821, 7.913, 5.602], [7.364, 7.682, 6.27], [7.902, 3.769, 6.454], [8.347, 6.974, 10.21], [5.651, 0.725, 9.266], [0.332, 0.782, 6.345], [10.494, 8.426, 7.635], [6.073, 1.555, 10.577], [10.331, 9.633, 8.724], [9.469, 2.91, 8.451], [8.977, 4.565, 10.475], [4.723, 3.605, 9.051], [6.381, 5.047, 10.857], [6.539, 0.442, 11.7], [10.488, 4.592, 6.746], [1.016, 7.548, 5.336], [10.06, 3.658, 9.751], [3.54, 8.05, 5.964], [9.413, 3.357, 6.89], [7.953, 5.653, 11.064], [3.403, 6.505, 12.433], [0.295, 0.471, 7.948], [-0.074, 2.513, 10.841], [10.304, 8.426, 6.005], [9.725, 10.296, 14.816], [1.853, 0.997, 5.909], [2.077, 9.938, 10.716], [10.224, 1.408, 16.968], [6.633, 9.307, 11.855], [6.159, 4.794, 15.208], [1.17, 2.239, 11.826], [9.912, 2.078, 6.023], [6.963, 6.157, 5.966], [7.068, 2.696, 9.982], [0.814, 4.591, 9.226], [3.625, 4.202, 6.068], [1.872, 6.428, 7.467], [5.244, 8.636, 12.421], [7.806, 8.253, 9.384], [3.243, 10.35, 9.737], [6.175, 4.015, 9.503], [1.497, 0.623, 11.68], [3.558, 1.579, 7.837], [3.666, 2.724, 5.378], [8.194, 5.776, 12.638], [4.309, 0.215, 8.593], [0.98, 4.796, 13.752], [4.324, 0.111, 5.763], [2.386, 6.914, 5.983], [5.187, 4.408, 6.435], [7.48, 7.823, 7.869], [9.926, 6.902, 17.562], [4.714, 9.126, 6.307], [2.556, 3.998, 7.291], [2.616, 8.883, 11.798], [3.772, 8.101, 12.638], [6.958, 5.841, 16.178], [2.298, 3.264, 11.488], [6.7, 4.818, 6.812], [1.29, 4.928, 7.703], [4.233, 3.838, 13.575], [8.84, 9.523, 9.32], [6.206, 5.483, 23.314], [0.956, 8.237, 21.554], [9.488, 3.259, 17.479], [0.948, 5.509, 21.362], [8.407, 7.088, 18.135], [7.412, 2.312, 13.651], [4.897, 2.375, 16.017], [4.46, 8.239, 21.542], [4.458, 0.264, 21.357], [6.206, 0.233, 23.31], [4.7, 4.51, 17.516], [2.704, 5.484, 23.308], [9.709, 9.357, 21.851], [7.954, 1.52, 22.947], [2.887, 5.837, 15.532], [7.955, 6.769, 22.944], [9.768, 9.958, 17.026], [0.911, 3.266, 18.187], [2.173, 0.124, 15.85], [4.456, 1.522, 22.94], [4.455, 2.987, 21.551], [1.781, 1.525, 17.232], [2.82, 4.357, 19.766], [9.706, 7.922, 23.379], [6.086, 6.845, 19.219], [6.772, 8.578, 17.936], [6.204, 7.924, 23.366], [4.385, 5.607, 19.184], [4.456, 6.774, 22.935], [3.502, 0.494, 13.698], [6.204, 2.674, 23.375], [5.994, 1.462, 18.916], [0.952, 2.984, 21.551], [9.703, 5.48, 23.314], [7.962, 8.234, 21.554], [4.032, 4.197, 15.509], [9.701, 4.104, 21.844], [9.702, 2.672, 23.372], [6.158, 4.248, 19.671], [9.598, 4.652, 19.644], [7.669, 5.546, 19.34], [2.702, 4.105, 21.844], [8.524, 9.917, 18.631], [2.709, 7.923, 23.365], [7.843, 0.832, 14.911], [9.709, 0.231, 23.323], [6.13, 2.924, 17.564], [3.314, 1.433, 18.392], [2.703, 2.673, 23.371], [2.709, 9.356, 21.84], [7.961, 0.258, 21.366], [4.457, 5.509, 21.358], [7.856, 9.349, 16.251], [0.954, 1.52, 22.943], [2.71, 0.232, 23.308], [0.598, 7.983, 13.843], [0.765, 2.18, 13.439], [4.994, 9.54, 17.476], [1.957, 6.51, 13.993], [6.206, 4.105, 21.845], [7.952, 2.98, 21.551], [0.953, 6.771, 22.943], [8.301, 6.197, 15.343], [8.393, 2.413, 18.876], [7.953, 5.508, 21.362], [1.077, 5.132, 19.126], [1.008, 9.86, 18.048], [2.963, 9.295, 19.758], [0.951, 0.262, 21.362], [6.054, 0.15, 14.679], [6.212, 9.356, 21.84], [4.456, 0.048, 19.185], [9.001, 8.106, 14.41], [6.115, 7.109, 16.615], [0.313, 7.218, 18.923], [7.512, 4.7, 17.378], [4.224, 9.896, 15.426], [9.826, 3.476, 15.262], [7.828, 8.972, 12.853], [4.042, 4.277, 11.448], [3.29, 8.322, 14.193], [7.667, 2.164, 16.399], [-0.124, 5.382, 17.273], [8.077, 4.277, 14.099], [1.455, 10.188, 13.903], [1.812, 8.348, 18.738], [2.027, 3.058, 15.625], [2.742, 6.681, 18.644], [7.689, 0.827, 19.497], [5.116, 1.808, 13.553], [10.237, 7.993, 16.436], [6.242, 9.537, 19.748]]}, "run_times": ["melt and quench of 2 cells with the learned potential PET-MAD, 64 runs (164 atoms): 2,304 to 6,166 s each on 4 vCPUs (AMD EPYC, Intel Xeon).", "r²SCAN relaxation, 128 runs (164 atoms): 111 to 1,505 s each on 16 vCPUs (AMD EPYC, Intel Xeon).", "HSE06 single point, 4 runs (164 atoms): 470 to 1,416 s each on 16 vCPUs (AMD EPYC, Intel Xeon)."]}